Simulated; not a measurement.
{"material": "amorphous Ge₁₆Se₇₅S₉", "family": "selector and phase-change alloys", "design": {"base": "Se", "second": "Ge", "second_percent": 16, "third": "S", "third_percent": 9, "fourth": null, "fourth_percent": 0}, "nominal_atomic_percent": {"Ge": 16.0, "S": 9.0, "Se": 75.0}, "method": "One cell of this glass, which learned potentials quenched from the melt and DFT then relaxed. One cell's values scatter about the glass's. The melts were cooled under a load, which was chosen to bring six trial glasses near their measured densities. So fast a quench leaves more disorder than a real glass has, and the composition may really crystallise or unmix. VASP then calculated the cells in r²SCAN+rVV10 at one k-point, without spin. A cell counts as relaxed if no force is over 0.15 eV/Å. A learned potential proposes how the ions follow a strain or a field, and directions in which it slides are pinned. That can leave one cell's modulus a fifth too high. The moduli are Voigt's averages, an upper bound. Neighbours are counted within 0.4 Å of the sum of their covalent radii but not across four-membered rings, and their means are over the atoms. The mean bond length averages each kind of bond's median. The formation energy is from the elements' crystals and molecules, whose runs had their own cutoff and k-meshes, with no correction. The electrons' responses are plain r²SCAN's. The spectrum is of independent electrons on a finer mesh, with the empty bands raised by HSE06's shift. Tauc's line is fitted where α is 100,000 to 400,000 per cm. The index is at 1550 nm, from that spectrum alone. The index leaves out the defects' absorption, below the Tauc gap or under 0.25 eV in r²SCAN. A nearly gapless cell's index can be a fifth from the others'.", "check_against_measurements": {"summary": "Against measurements on chalcogenide films and glasses, this method's mean error, and its root-mean-square error in a change, were: density 3% low and 4% (32 cases, and 1 with no value); Young's modulus 14% low and 20% (32 cases); index 7% high and 11% (18 cases); dielectric constant κ 4% high and 24% (8 cases, and 2 with no value); Tauc gap 22% low and 29% (27 cases). Over amorphous materials of all sorts, they were 1% high and 2% for 50 bond lengths, and 1% high and 13% for 53 coordination numbers. Between like materials the Tauc gap did no better than predicting no change. There were too few cases to judge dielectric constant κ. No formation energy or thermal conductivity was compared.", "properties": {"density": {"bar": "met", "least_change_taken_as_resolved": "10%"}, "Young's modulus": {"bar": "missed, with an error in a change of 20%, against a bar of 13% and 44% for predicting no change", "least_change_taken_as_resolved": "22%"}, "refractive index": {"bar": "missed, with an error in a change of 11%, against a bar of 3.5% and 22% for predicting no change", "least_change_taken_as_resolved": "13%"}, "mean bond length": {"bar": "missed, with an error in a change of 2.7% among films, against a bar of 2% and 22% for predicting no change", "least_change_taken_as_resolved": "4%"}, "mean coordination number": {"bar": "missed, with an error in a change of 13% (15% among films), against a bar of 10% and 69% for predicting no change", "least_change_taken_as_resolved": "17%"}}, "failed": {"Tauc gap, between like materials": "an error in a change of 29%, against a bar of 9% and 24% for predicting no change"}}, "atoms_in_the_cell": {"Ge": 16, "S": 9, "Se": 75}, "density_g_per_cm3": 3.984, "youngs_modulus_gpa": 10.839, "mean_coordination": 2.32, "mean_bond_length_angstrom": 2.349, "formation_energy_ev_per_atom": -0.065, "bulk_modulus_gpa": 9.864, "shear_modulus_gpa": 4.116, "failures": [], "structure_from_the_learned_potential": {"cubic_cell_side_angstrom": 14.558, "positions_angstrom": {"Ge": [[10.175, 11.81, 5.854], [11.692, 9.557, 7.349], [5.808, 14.282, 8.0], [10.445, 4.253, 3.109], [1.343, 1.931, 0.009], [8.618, 13.405, 3.812], [0.237, 9.863, 5.639], [0.158, 13.961, 12.504], [9.606, 13.192, 0.518], [8.52, 1.648, 1.415], [12.034, 3.23, 5.881], [3.426, 4.562, 0.382], [7.448, 8.678, 0.682], [10.009, 10.148, 13.255], [2.714, 1.688, 8.441], [5.013, 7.09, 13.414]], "S": [[13.016, 14.416, 11.084], [13.924, 8.184, 11.814], [3.789, 11.816, 2.095], [3.654, 6.741, 0.613], [7.103, 6.758, 14.132], [1.513, 1.177, 12.461], [2.74, 5.645, 4.865], [8.793, 11.938, 2.155], [10.464, 0.555, 1.284]], "Se": [[12.719, 5.235, 10.159], [0.121, 6.364, 10.894], [12.47, 2.915, 13.105], [11.353, 11.918, 14.155], [10.549, 7.888, 8.652], [4.852, 6.068, 4.517], [8.653, 4.028, 1.577], [2.098, 6.479, 6.834], [14.161, 7.413, 13.926], [7.593, 1.085, 7.114], [7.673, 10.432, 13.605], [14.071, 4.478, 3.364], [1.857, 3.63, 9.555], [11.519, 0.872, 12.333], [6.654, 12.453, 9.281], [10.642, 8.008, 14.099], [0.654, 13.587, 5.251], [4.653, 1.245, 5.383], [9.033, 9.266, 9.79], [10.798, 13.78, 4.702], [7.604, 1.481, 13.781], [8.315, 13.908, 10.145], [4.345, 9.519, 8.746], [1.094, 10.123, 1.243], [9.362, 14.47, 8.149], [13.983, 9.114, 7.748], [14.362, 13.481, 0.257], [9.177, 2.775, 10.451], [2.967, 7.938, 9.779], [14.007, 2.578, 4.719], [13.573, 9.295, 0.563], [4.875, 3.713, 13.254], [1.417, 14.263, 8.857], [3.959, 13.783, 13.541], [2.523, 8.822, 11.934], [3.367, 12.562, 11.574], [4.748, 1.241, 9.529], [4.41, 13.602, 6.208], [11.022, 9.712, 5.059], [1.624, 8.381, 2.784], [14.276, 8.14, 4.08], [7.906, 6.081, 10.462], [4.708, 9.291, 12.647], [11.104, 11.764, 8.01], [7.673, 6.311, 6.702], [6.677, 7.028, 8.706], [7.255, 0.713, 3.22], [7.769, 13.693, 13.573], [5.441, 10.969, 3.238], [11.556, 4.841, 12.134], [0.856, 4.672, 7.704], [2.707, 2.316, 6.139], [2.956, 11.053, 7.682], [10.478, 10.668, 11.02], [3.833, 3.344, 2.375], [4.344, 5.482, 11.792], [10.26, 3.871, 8.62], [13.744, 11.85, 4.775], [10.1, 2.558, 4.709], [5.747, 8.801, 2.357], [1.128, 11.895, 11.841], [5.247, 12.571, 0.479], [14.31, 14.504, 7.254], [11.873, 5.63, 6.141], [12.409, 4.122, 1.747], [1.165, 4.256, 14.35], [2.61, 10.045, 5.56], [6.267, 4.66, 5.84], [7.139, 3.841, 10.2], [3.312, 1.314, 1.265], [7.815, 11.991, 5.547], [12.04, 2.376, 8.058], [13.911, 1.095, 0.997], [10.429, 6.293, 4.366], [9.606, 8.316, 1.624]]}}, "structure_relaxed_by_dft": {"cubic_cell_side_angstrom": 14.539, "positions_angstrom": {"Ge": [[10.259, 11.852, 5.875], [11.786, 9.599, 7.378], [5.751, 14.389, 7.84], [10.43, 4.254, 3.108], [1.341, 1.919, 14.525], [8.678, 13.453, 3.847], [0.307, 9.808, 5.596], [0.137, 13.916, 12.477], [9.663, 13.166, 0.584], [8.545, 1.667, 1.423], [11.886, 3.209, 5.95], [3.388, 4.553, 0.373], [7.529, 8.658, 0.675], [10.037, 10.188, 13.221], [2.502, 1.689, 8.236], [5.027, 7.09, 13.428]], "S": [[12.923, 14.32, 11.086], [13.722, 8.164, 11.864], [3.81, 11.755, 2.156], [3.662, 6.728, 0.644], [7.129, 6.74, 14.124], [1.46, 1.178, 12.398], [2.907, 5.556, 4.957], [8.837, 11.926, 2.232], [10.5, 0.564, 1.346]], "Se": [[12.433, 5.29, 10.104], [14.419, 6.572, 10.575], [12.455, 2.824, 13.055], [11.417, 11.854, 14.24], [10.66, 8.014, 8.78], [4.95, 6.145, 4.555], [8.655, 4.047, 1.537], [2.168, 6.481, 6.881], [14.146, 7.249, 13.896], [7.699, 1.18, 7.343], [7.696, 10.439, 13.609], [14.008, 4.326, 3.417], [1.562, 3.557, 9.396], [11.433, 0.801, 12.352], [6.306, 12.484, 9.17], [10.664, 8.0, 13.918], [0.73, 13.5, 5.246], [4.533, 1.44, 5.228], [9.077, 9.431, 9.76], [10.892, 13.799, 4.676], [7.688, 1.457, 13.75], [8.021, 13.714, 10.246], [4.285, 9.489, 8.784], [1.186, 9.995, 1.186], [9.272, 14.322, 8.387], [14.072, 9.103, 7.736], [14.413, 13.428, 0.258], [9.04, 2.712, 10.613], [2.938, 7.904, 9.852], [13.819, 2.443, 4.784], [13.634, 9.141, 0.588], [4.85, 3.694, 13.236], [1.374, 14.19, 8.8], [3.994, 13.762, 13.478], [2.475, 8.813, 12.003], [3.359, 12.515, 11.554], [4.663, 1.541, 9.138], [4.637, 13.707, 5.854], [11.014, 9.718, 5.112], [1.751, 8.314, 2.809], [14.36, 8.048, 4.07], [7.906, 6.193, 10.529], [4.651, 9.313, 12.705], [11.272, 11.837, 7.999], [7.842, 6.431, 6.724], [6.729, 7.053, 8.721], [7.241, 0.709, 3.193], [7.819, 13.644, 13.635], [5.499, 10.946, 3.251], [11.502, 4.764, 12.15], [0.691, 4.834, 7.619], [2.357, 1.995, 5.85], [2.968, 11.076, 7.68], [10.482, 10.847, 11.016], [3.737, 3.318, 2.368], [4.363, 5.49, 11.786], [10.075, 3.708, 8.679], [13.827, 11.767, 4.651], [9.922, 2.649, 4.755], [5.848, 8.772, 2.371], [1.125, 11.829, 11.865], [5.212, 12.563, 0.513], [14.22, 14.349, 7.197], [11.821, 5.599, 6.2], [12.379, 3.967, 1.759], [1.116, 4.248, 14.283], [2.675, 10.065, 5.55], [6.509, 4.78, 5.766], [7.11, 3.917, 10.328], [3.358, 1.31, 1.172], [7.892, 12.077, 5.628], [11.934, 2.302, 8.119], [13.939, 1.053, 1.042], [10.621, 6.335, 4.269], [9.735, 8.286, 1.523]]}}, "run_times": ["melt and quench on a learned NEP in LAMMPS, and an anneal on PET-MAD-S 1.6, 6 runs (100 atoms): 747 to 1,482 s each on 4 vCPUs (AMD EPYC, Intel Xeon).", "r²SCAN+rVV10 relaxation in VASP, 6 runs (100 atoms): 535 to 2,211 s each on 16 vCPUs (AMD EPYC, Intel Xeon).", "r²SCAN response to a field in VASP, 4 runs (100 atoms): 1,246 to 3,327 s each on 16 vCPUs (AMD EPYC, Intel Xeon).", "r²SCAN+rVV10 force constants in VASP, 4 runs (100 atoms): 608 to 1,622 s each on 16 vCPUs (AMD EPYC, Intel Xeon).", "r²SCAN+rVV10 elastic constants in VASP, 5 runs (100 atoms): 969 to 1,358 s each on 16 vCPUs (AMD EPYC, Intel Xeon).", "HSE06 levels in VASP, 4 runs (100 atoms): 164 to 182 s each on 16 vCPUs (AMD EPYC, Intel Xeon).", "r²SCAN optical spectrum in VASP, 4 runs (100 atoms): 470 to 1,127 s each on 16 vCPUs (AMD EPYC, Intel Xeon).", "r²SCAN+rVV10 elastic constants in VASP, with no result: 968 s on 16 vCPUs (AMD EPYC)."]}